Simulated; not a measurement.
{"formula": "CrTaS4", "space_group": "P2/m", "property": "plasma frequency and Fermi velocity", "method": {"name": "r²SCAN+rVV10", "program": "The DFT code and BoltzTraP2 26.3.1", "known_error": "In our tests on 28 metals, its plasma frequencies missed the measured ones by 13% in the median and were mostly too high, most of all in the magnets Fe and FeSn, at 1.7 and 2.6 times the measured."}, "notes": ["BoltzTraP2 interpolated the bands from 1769 irreducible k-points. The sums over the Fermi surface are at 300 K, without spin–orbit coupling. The plasma frequency is Drude's, unscreened. All electrons are taken to have one mean free path λ, which isn't calculated. Correlations that make electrons heavier are left out.", "These are the figures of the magnetic order that is given, and can change much with that order.", "The remaining notes are on the crystal's structure and ground state.", "r²SCAN+rVV10 can give a metal moments that are too large, or that the real one lacks, and can choose the wrong order."], "caution": "Some of these results are doubtful; see the notes after them.", "values": {"plasma_frequency_eV": 0.5, "rms_fermi_velocity_1e5_m_per_s": 2.2, "resistivity_times_mean_free_path_1e-16_ohm_m2": 475, "lowest_plasma_frequency_eV": 0.23, "highest_plasma_frequency_eV": 0.73, "resistivity_times_mean_free_path_along_best_axis_1e-16_ohm_m2": 262, "resistivity_times_mean_free_path_along_worst_axis_1e-16_ohm_m2": null}, "structure": {"cell": {"a": 5.83, "b": 3.44, "c": 6.241, "beta": 107.82}, "sites": [["Cr", "1a", 0, 0, 0], ["Ta", "1e", 0.5, 0.5, 0], ["S", "2m", 0.2507, 0, 0.7572], ["S", "2n", 0.2375, 0.5, 0.2344]], "relaxed_in": "r²SCAN+rVV10", "starting_structure": "a calculated one from the Alexandria database"}, "ground_state": {"method": "r²SCAN+rVV10", "program": "dft", "energy_above_hull_meV_per_atom": 12, "magnetic_order": "antiferromagnetic"}, "notes_on_the_results": {"notes": ["The plasma frequency is 0.73 eV along b, 0.42 normal to the bc plane and 0.23 along c, with a root mean square of 0.50. On their own k-mesh, these sums have 0.040 states per eV and atom at the Fermi level.", "The resistivity times λ is 262 × 10⁻¹⁶ Ω m² along b, 524 at 2° from the normal to the bc plane and 1700 at 2° from c, with a harmonic mean of 475. A product of over 999 isn't given as a value, since it is only rough, and the k-mesh's noise can make it far too low.", "In this method it has few carriers, whose number rests on a slight overlap of the bands, so these figures are only rough.", "The remaining notes are on the crystal's structure and ground state.", "The crystal lies 12 meV per atom above another structure of this formula, one built by analogy in space group C2.", "The ground state's bands, in r²SCAN+rVV10, touch or overlap only slightly, and that functional can close a real gap."]}, "run_times": {"this_property": ["r²SCAN+rVV10 single point with band energies, 9 runs (12 atoms, 384 k-points, spin-polarised): from 26 s (bands at 95 k-points) to 41 s (bands at 589 k-points) on 16 vCPUs (AMD EPYC), summing to 5.1 min.", "BoltzTraP2, band interpolation and Boltzmann transport, 4 runs (12 atoms, 10 bands): from 4 s (95 irreducible k-points) to 18 s (1,769 irreducible k-points) on 4 vCPUs, summing to 30 s.", "Together these used 84 vCPU-minutes."]}}